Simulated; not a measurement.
{"formula": "Sr2CaTeO6", "space_group": "P2_1/c", "property": "surface energy and band edges", "of": {"face": "(0 1 0)", "termination": "O, with O at 0.24 Å and SrO at 1.20 Å beneath it as cut"}, "method": {"name": "r²SCAN on a slab, with HSE06 for the band edges that are marked so", "program": "dft", "known_error": "In our tests on ten faces, ionisation energies were on average 0.4 eV off in HSE06 and 0.8 in r²SCAN, and up to 1.1 and 1.7 too low (MgO), and seven faces' affinities 0.3 and 0.4 eV off on average, and up to 0.9 and 1.2; the surface energy is untested."}, "notes": ["The band edges are the crystal's own, and leave out the face's states in the gap.", "The cut parts a slightly buckled plane of atoms, and a face that ends in the whole plane can have very different values.", "The cut breaks 12.6 Sr–O (2.64 to 2.79 Å), 4.2 Ca–O (2.28 Å) and 4.2 Te–O (1.93 Å) bonds per nm², besides 4.2 Sr–O (3.31 Å) contacts, for the two new faces together.", "The slab is bare and stoichiometric. A learned potential (PET-OMat) chose its cut and starting positions, from which r²SCAN relaxed it, with its middle held. A reconstruction may have been missed.", "The values leave out spin–orbit coupling.", "The remaining notes are on the crystal's structure and ground state.", "The gap in r²SCAN is typically 20 to 30% too narrow, by our tests."], "structure": {"cell": {"a": 5.795, "b": 5.858, "c": 10.037, "beta": 125.04}, "sites": [["Sr", "4e", 0.258, 0.0362, 0.7499], ["Ca", "2a", 0, 0, 0], ["Te", "2d", 0.5, 0, 0.5], ["O", "4e", 0.1958, 0.0226, 0.2723], ["O", "4e", 0.273, 0.6927, 0.0379], ["O", "4e", 0.3551, 0.2342, 0.0435]], "relaxed_in": "r²SCAN", "starting_structure": "a measured one from the Crystallography Open Database", "slab": {"atoms": 60, "thickness_A": 17.6, "surface_cell": {"a": 5.79, "b": 8.22, "gamma": 90.2}}}, "values": {"surface_energy_J_per_m2": 1.44, "ionisation_energy_eV": 6.76, "electron_affinity_eV": 2.43, "ionisation_energy_hse06_eV": 7.54, "electron_affinity_hse06_eV": 2.15, "gap_at_face_eV": 1.66, "filled_surface_states_above_valence_top_eV": 1.38, "empty_surface_states_below_conduction_bottom_eV": 1.29, "tensile_surface_stress_averaged_over_directions_N_per_m": 0.3, "outer_atoms_move_out_from_slab_middle_A": {"O": -0.34}}, "ground_state": {"method": "r²SCAN", "program": "dft", "energy_above_hull_meV_per_atom": 0, "magnetic_order": "none"}, "notes_on_the_results": {"notes": ["Another cut of this face gives 1.34 J/m²."]}, "run_times": {"this_property": ["The learned potential PET-OMat, first guess at the structure, which DFT may not use (20 atoms): 7 s on 4 vCPUs (Intel Xeon).", "The learned potential PET-OMat, screening and relaxations of candidate slabs, 3 runs (at most 128 atoms): from 2.3 min (1 face) to 13 min (14 faces) on 16 vCPUs (AMD EPYC), summing to 18 min.", "r²SCAN single point, 12 runs (cell with vacuum): from 16 s (40 atoms, 9 k-points) to 47 s (60 atoms, 16 k-points) on 16 vCPUs (AMD EPYC), summing to 6.6 min.", "r²SCAN single point, 7 runs: from 16 s (20 atoms, 60 k-points) to 46 s (40 atoms, 6 k-points, cell with vacuum) on 4 vCPUs (AMD EPYC), summing to 3.7 min.", "r²SCAN relaxation in a fixed cell, 10 runs (cell with vacuum): from 23 s (40 atoms, 6 k-points, 5 steps) to 52 s (60 atoms, 9 k-points, 7 steps) on 16 vCPUs (AMD EPYC), summing to 6.1 min.", "r²SCAN single point with band energies, 5 runs (60 atoms, cell with vacuum): from 80 s (12 k-points, bands at 22 k-points) to 2.6 min (16 k-points, bands at 38 k-points) on 16 vCPUs (AMD EPYC), summing to 9.3 min.", "r²SCAN single point with band energies, 2 runs (20 atoms, 24 k-points, bands at 1 k-point): 11 to 12 s each on 4 vCPUs (AMD EPYC).", "HSE06 single point with band energies (20 atoms, 24 k-points, bands at 3 k-points): 24 s on 16 vCPUs (AMD EPYC).", "HSE06 single point, 5 runs (40 atoms, cell with vacuum): from 12 min to 14 min (both of those: 6 k-points) on 16 vCPUs (AMD EPYC), summing to 62 min.", "Together these used 28 vCPU-hours.", "These runs were for 5 cuts of its faces together."]}}